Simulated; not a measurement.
{"formula": "BaAg2IrF8", "space_group": "P2/m", "property": "infrared spectrum", "method": {"name": "PBEsol+U (U = 2.5 eV on Ir), from the harmonic vibrations at Γ and the Born charges", "program": "dft", "known_error": "In our tests of r²SCAN on 200 measured infrared and Raman lines of 41 crystals, half of the frequencies were within 1.6% and nine in ten within 7%, soft ones worst, but no intensity was compared with a measurement; none of those tests was on a magnet or was in PBEsol+U."}, "notes": ["By symmetry, the optical modes are 8Ag + 7Bg, seen in Raman spectra alone; and 7Au + 11Bu, seen in infrared spectra alone.", "Only a few kinds of bond are examined in naming a mode's motion, so it may also stretch others.", "The lines are at their harmonic, transverse frequencies, and a negative one is imaginary. Stability away from Γ wasn't calculated. Intensities are areas, averaged over directions and for a mole of the formula as it's written. A relative one has the largest as 100, and is null where symmetry forbids the line. Brackets give the direction of the field that is absorbed. Only the main shares of the kinetic energy are given.", "The values leave out spin–orbit coupling.", "The remaining notes are on the crystal's structure and ground state.", "The magnetic orders were compared without spin–orbit coupling, which is strong on Ir, and can change which is lowest.", "r²SCAN can choose the wrong magnetic order, or give one to a crystal that really has none."], "caution": "Some of these results are doubtful; see the notes after them.", "structure": {"cell": {"a": 4.441, "b": 7.729, "c": 5.526, "beta": 97.59}, "sites": [["Ag", "2i", 0, 0.2521, 0], ["Ba", "1g", 0.5, 0, 0.5], ["Ir", "1h", 0.5, 0.5, 0.5], ["F", "2m", 0.0359, 0, 0.7587], ["F", "2n", 0.1223, 0.5, 0.2837], ["F", "4o", 0.4007, 0.3102, 0.7136]], "relaxed_in": "r²SCAN", "starting_structure": "a calculated one from the Alexandria database"}, "values": {"infrared_active_lines": 18, "strongest_line_cm-1": null}, "ground_state": {"method": "r²SCAN", "program": "dft", "energy_above_hull_meV_per_atom": 67, "magnetic_order": "antiferromagnetic"}, "notes_on_the_results": {"notes": ["Those differ slightly, which adds to the error of any difference between the runs, and can by itself fail a check.", "In r²SCAN the gap is under 0.3 eV, so the crystal was relaxed again in PBEsol+U, with a U of 2.5 eV on Ir. These results are for that crystal, and the structure that is given is the one from which it began. The new cell is 0.8% smaller, and its gap on the k-mesh is 0.21 eV. In PBEsol+U the least direct gap is only 0.20 eV, under our limit of 0.3 eV, below which the response to a field may not be converged. So the spectrum's numbers are only as calculated, and the instability is unsure too. None but the number of lines counts as a value.", "The Born charges, as means over directions and each element's atoms, are 1.35 for Ag, 2.82 for Ba, 3.46 for Ir and −1.12 for F. A line's dipole needn't follow from the mean Born charges, since their principal values run from 0.88 to 1.62 for Ag, from 2.23 to 3.20 for Ba, from 2.68 to 4.35 for Ir and from −2.14 to −0.35 for F.", "An imaginary frequency means that in PBEsol+U the crystal would distort along that vibration. Moving the atoms along the vibration at 919i cm⁻¹ would lower the space group to P-1.", "The highest longitudinal wave lies at 579 cm⁻¹.", "The remaining notes are on the crystal's structure and ground state.", "Without a U, the gap in r²SCAN of a compound with moments on an open d shell can be several times too narrow.", "Spin–orbit coupling takes the ground state's largest spin moment from 0.48 to 0.29 μB."]}, "run_times": {"this_property": ["PBEsol+U single point, 8 runs (24 atoms, spin-polarised): from 12 s (16 k-points, light settings) to 40 s (36 k-points) on 4 vCPUs, summing to 3.1 min.", "PBEsol+U single point, 2 runs (24 atoms, spin-polarised): 23 s (128 k-points) and 33 s (120 k-points) on 16 vCPUs (Intel Xeon).", "PBEsol+U search for the lowest filling of the orbitals, 2 runs (24 atoms, 9 k-points, spin-polarised, light settings): 15 to 61 s each on 4 vCPUs (AMD EPYC).", "PBEsol+U relaxation (24 atoms, 63 k-points, spin-polarised, 5 steps): 18 s on 16 vCPUs (Intel Xeon).", "PBEsol+U single point (24 atoms, 16 k-points, spin-polarised, light settings): 47 s on 4 vCPUs (Intel Xeon).", "PBEsol+U single point with band energies, 3 runs (24 atoms, 120 k-points, spin-polarised): from 21 s (bands at 17 k-points) to 86 s (bands at 119 k-points) on 16 vCPUs, summing to 2.5 min.", "PBEsol+U DFPT Γ-point phonons, permittivity and Born charges with their ground state (24 atoms, 120 k-points, 288-point k-mesh for the field's response in a reduced basis, spin-polarised): 2.7 h on 32 vCPUs (Intel Xeon).", "Together these used 89 vCPU-hours."]}}